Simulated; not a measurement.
{"formula": "Nb2Au3", "space_group": "I4/mmm", "property": "optical response and colour of a metal", "method": {"name": "r²SCAN", "program": "dft", "known_error": "In our tests on 21 metals, its reflectance near 633 nm missed the measured one by 4 percentage points in the median, but by 19 to 28 in copper, TiN and AuAl₂, and in an earlier test by 38 in VN."}, "notes": ["The spectrum is that of independent particles, without local fields or spin–orbit coupling. The free electrons' damping isn't calculated, but taken as 0.1 eV. The transitions between bands are smeared by 0.1 eV, and their lifetimes, which would smooth peaks and dips, are left out.", "A reflectance is a flat surface's at normal incidence, and the colour is that of its mirror reflection in daylight. They and ε are means over polarisations. The film is free-standing and has that mean ε, and the sunlight is AM1.5G. The sphere is far smaller than the wavelength, and a value for a range is a mean over photon energy.", "r²SCAN puts the filled d bands of Au too high, so any transitions from them begin too low, in a true metal by some tenths of an eV.", "The lowest plasmon is taken as the first energy at which ε₁ rises through zero with an ε₂ under 2, or under 5 if that zero is sharp. The strongest peak of energy loss can lie far higher. Over 8 eV ε₁ often grazes zero, so the plasmon can be many eV wide, and another zero could have counted. Its energy hasn't been tested against measurement."], "structure": {"cell": {"a": 2.909, "c": 20.624}, "sites": [["Nb", "4e", 0, 0, 0.3998], ["Au", "2a", 0, 0, 0], ["Au", "4e", 0, 0, 0.1974]], "relaxed_in": "r²SCAN", "starting_structure": "a calculated one from the Alexandria database"}, "values": {"unscreened_plasma_energy_of_free_electrons_eV": 6.3, "least_unscreened_plasma_energy_over_polarisations_eV": 4.63, "polarisation_of_plasmon_and_onset": "across c", "lowest_plasmon_eV": 12.55, "interband_onset_eV": null, "reflectance_percent": {"450 nm": 53, "550 nm": 57, "633 nm": 57, "650 nm": 60}, "permittivity_at_633_nm": {"ε1": -5.8, "ε2": 15}, "interband_ε2": {"0.5 eV": 105, "0.75 eV": 50, "1 eV": 30, "1.25 eV": 23, "1.5 eV": 21, "2 eV": 15, "3 eV": 11, "5 eV": 8.8}, "plasmonic_quality_−ε1/ε2_at_633_nm": 0.38, "colour_CIELAB": {"L*": 80, "a*": -2, "b*": 4, "C*": 4}, "sunlight_absorbed_by_an_opaque_piece_percent": 33, "daylight_through_a_10_nm_film_percent": 26, "width_of_hyperbolic_range_eV": 0.0, "absorption_of_a_small_sphere_in_water_um2_per_um3": {"400 to 700 nm": 19, "700 to 1350 nm": 4.2}, "mean_interband_ε2_from_800_to_2500_nm": 39}, "ground_state": {"method": "r²SCAN", "program": "dft", "energy_above_hull_meV_per_atom": 35, "magnetic_order": "none"}, "notes_on_the_results": {"notes": ["The free electrons' plasma energy is 6.30 eV (7.0 across c and 4.6 along c). The plasmon is given for light polarised across c, where the crystal conducts best. With the transitions between bands, the lowest plasmon lies at 12.55 eV, where that polarisation's ε₁ rises through zero and ε₂, with the free electrons' part, is 1.5.", "For light polarised across c, the ε₂ of the transitions between bands is already over 1 at 0.3 eV, the lowest energy that is looked at, so no onset is given. A clear window, in which it stays under 1 just above the plasmon, is looked for only where the plasmon lies under 5 eV.", "At 633 nm, depending on the polarisation, it reflects 61% across c and 51% along c, a contrast of 9 points by the unrounded values.", "The absorption of a small sphere of it in water has no strong, clear peak between 0.5 and 5 eV, but rises to 51 μm² per μm³ by 5 eV. The sphere's plasmon needs ε₁ near −3.5 and a small ε₂.", "From 2.88 eV to 6.16 eV, ε₁ is negative for one polarisation and positive for another. But to count as hyperbolic it has to be larger in size than ε₂ in both, and no such range is 0.05 eV wide. Within that stretch it comes nearest at 3.12 eV, where ε is −4.5 + 12i across c and 2.9 + 8.8i along c."]}, "run_times": {"this_property": ["r²SCAN single point with independent-particle optics (5 atoms, 675 k-points, 37 empty bands): 3.4 min on 4 vCPUs (AMD EPYC)."]}}